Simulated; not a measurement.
{"formula": "BaCu4As2", "space_group": "Cmmm", "property": "band gap", "method": {"name": "HSE06, without phonons or spin–orbit coupling", "program": "dft", "known_error": "In our tests HSE06 closed several narrow gaps, of up to 0.3 eV, and an optical one of 0.75 eV. A zero can also be false where the real crystal has a lower symmetry."}, "caution": "The crystal's structure or ground state is in some doubt; see the notes after the results.", "values": {"band_gap_eV": 0.0}, "structure": {"cell": {"a": 4.06, "b": 15.39, "c": 4.138}, "sites": [["Ba", "2a", 0, 0, 0], ["Cu", "4i", 0, 0.3017, 0], ["Cu", "4j", 0, 0.2039, 0.5], ["As", "4j", 0, 0.38, 0.5]], "relaxed_in": "r²SCAN", "starting_structure": "a calculated one from the Alexandria database"}, "ground_state": {"method": "r²SCAN", "program": "dft", "energy_above_hull_meV_per_atom": 18, "band_gap_eV": 0.0, "magnetic_order": "none"}, "notes_on_the_results": {"notes": ["The remaining notes are on the crystal's structure and ground state.", "Learned potentials relaxed some other structures of this formula and put them higher, and DFT didn't calculate them, so one may still be lower."]}, "run_times": {"this_property": ["HSE06 single point with band energies (7 atoms, 189 k-points, bands at 11 k-points): 31 s on 16 vCPUs (AMD EPYC)."]}}